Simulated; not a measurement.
{"series": "The ions of TiClₙ(OH), in the gas", "what_changes": "the number of Cl ligands, n", "about": "These values are gathered from the members' own records, and the series may have further members that aren't given here. A pair of members is compared in the methods that have both. The methods disagree on it if two put it in opposite orders, each by more than any stated margin, and it's otherwise too close to tell if one is within that margin. Signs are counted likewise. A percentage is null where the mean size is within the margin. Agreement between methods doesn't show that they're right.", "quantities": [{"quantity": "the vertical ionisation energy, in eV", "methods_and_checks": ["Single points in PySCF, in a triple-zeta basis with diffuse functions (quadruple zeta for CCSD(T)), on ωB97X-D3(BJ) structures, with a shared spin–orbit shift and, unless the value is vertical, zero-point energy. A member may never have been made. The check that follows covers only the members that are marked as within it. On 24 measured vertical ionisation energies of transition metals' compounds (d⁰ and d¹⁰ halides and oxides, metallocenes and two carbonyls), ωB97M-V is off by a mean of 0.22 eV (2.3%), which passes the limit of 5% that was set beforehand, as do its trends."], "members": [{"member": "Ti(OH)", "note": "The doublet of Ti(OH) lies too close to its quartet to be sure of its spin.", "ωB97M-V": 6.43, "PBE0-D3(BJ)": 6.6, "r²SCAN-D4": 6.63, "B2GP-PLYP-D3(BJ)": 6.49, "CCSD(T)": 6.55}, {"member": "TiCl(OH)", "ωB97M-V": 7.67, "PBE0-D3(BJ)": 7.69, "r²SCAN-D4": 7.64, "B2GP-PLYP-D3(BJ)": 7.68, "CCSD(T)": 7.71}, {"member": "TiCl2(OH)", "note": "CCSD(T) is unsure, since its triples move it by 0.74 eV for this value.", "ωB97M-V": 8.97, "PBE0-D3(BJ)": 8.79, "r²SCAN-D4": 8.44, "B2GP-PLYP-D3(BJ)": 8.59, "CCSD(T)": 8.7}, {"member": "TiCl3(OH)", "ωB97M-V": 11.54, "PBE0-D3(BJ)": 11.17, "r²SCAN-D4": 10.96, "B2GP-PLYP-D3(BJ)": 11.43, "CCSD(T)": 11.54}], "agreement": {"margin": 0.05, "all methods": {"on_each_member's_sign": {"agree": 4, "disagree": 0}, "on_each_pair's_order": {"agree": 6, "disagree": 0}}, "PBE0-D3(BJ) against ωB97M-V": {"on_each_member's_sign": {"agree": 4, "disagree": 0}, "on_each_pair's_order": {"agree": 6, "disagree": 0}, "mean_difference": -0.09, "mean_absolute_difference_as_percent_of_the_mean_size": 2.1, "mean_absolute_difference_in_changes_between_members_as_percent_of_their_mean_size": 10.9}, "r²SCAN-D4 against ωB97M-V": {"on_each_member's_sign": {"agree": 4, "disagree": 0}, "on_each_pair's_order": {"agree": 6, "disagree": 0}, "mean_difference": -0.235, "mean_absolute_difference_as_percent_of_the_mean_size": 3.9, "mean_absolute_difference_in_changes_between_members_as_percent_of_their_mean_size": 17.1}, "B2GP-PLYP-D3(BJ) against ωB97M-V": {"on_each_member's_sign": {"agree": 4, "disagree": 0}, "on_each_pair's_order": {"agree": 6, "disagree": 0}, "mean_difference": -0.105, "mean_absolute_difference_as_percent_of_the_mean_size": 1.6, "mean_absolute_difference_in_changes_between_members_as_percent_of_their_mean_size": 8.7}, "CCSD(T) against ωB97M-V": {"on_each_member's_sign": {"agree": 4, "disagree": 0}, "on_each_pair's_order": {"agree": 6, "disagree": 0}, "mean_difference": -0.0275, "mean_absolute_difference_as_percent_of_the_mean_size": 1.2, "mean_absolute_difference_in_changes_between_members_as_percent_of_their_mean_size": 7.3}}}, {"quantity": "the adiabatic ionisation energy, in eV", "methods_and_checks": ["Single points in PySCF, in a triple-zeta basis with diffuse functions (quadruple zeta for CCSD(T)), on ωB97X-D3(BJ) structures, with a shared spin–orbit shift and, unless the value is vertical, zero-point energy. A member may never have been made. Each ion has the lowest form that any start reached. Other isomers weren't searched for, and may lie lower. The check that follows covers only the members that are marked as within it. On 23 measured adiabatic ionisation energies of transition metals' compounds (small oxides, carbonyls, Cp compounds and three monofluorides), ωB97M-V is off by a mean of 0.22 eV (2.9%), which passes the limit of 5% that was set beforehand, as do its trends."], "members": [{"member": "Ti(OH)", "note": "The doublet of Ti(OH) lies too close to its quartet to be sure of its spin. In PBE0-D3(BJ) and r²SCAN-D4, Ti(OH)⁺ slid away from the electronic state that it started in.", "ωB97M-V": 6.35, "PBE0-D3(BJ)": 6.44, "r²SCAN-D4": 6.43, "B2GP-PLYP-D3(BJ)": 6.43, "CCSD(T)": 6.48}, {"member": "TiCl(OH)", "ωB97M-V": 7.42, "PBE0-D3(BJ)": 7.41, "r²SCAN-D4": 7.35, "B2GP-PLYP-D3(BJ)": 7.44, "CCSD(T)": 7.47}, {"member": "TiCl2(OH)", "note": "CCSD(T) is unsure, since its triples move it by 0.64 eV for this value.", "ωB97M-V": 8.68, "PBE0-D3(BJ)": 8.5, "r²SCAN-D4": 8.21, "B2GP-PLYP-D3(BJ)": 8.36, "CCSD(T)": 8.45}, {"member": "TiCl3(OH)", "ωB97M-V": 10.94, "PBE0-D3(BJ)": 10.78, "r²SCAN-D4": 10.76, "B2GP-PLYP-D3(BJ)": 10.92, "CCSD(T)": 11.03}], "agreement": {"margin": 0.05, "all methods": {"on_each_member's_sign": {"agree": 4, "disagree": 0}, "on_each_pair's_order": {"agree": 6, "disagree": 0}}, "PBE0-D3(BJ) against ωB97M-V": {"on_each_member's_sign": {"agree": 4, "disagree": 0}, "on_each_pair's_order": {"agree": 6, "disagree": 0}, "mean_difference": -0.065, "mean_absolute_difference_as_percent_of_the_mean_size": 1.3, "mean_absolute_difference_in_changes_between_members_as_percent_of_their_mean_size": 6.4}, "r²SCAN-D4 against ωB97M-V": {"on_each_member's_sign": {"agree": 4, "disagree": 0}, "on_each_pair's_order": {"agree": 6, "disagree": 0}, "mean_difference": -0.16, "mean_absolute_difference_as_percent_of_the_mean_size": 2.4, "mean_absolute_difference_in_changes_between_members_as_percent_of_their_mean_size": 11.7}, "B2GP-PLYP-D3(BJ) against ωB97M-V": {"on_each_member's_sign": {"agree": 4, "disagree": 0}, "on_each_pair's_order": {"agree": 6, "disagree": 0}, "mean_difference": -0.06, "mean_absolute_difference_as_percent_of_the_mean_size": 1.3, "mean_absolute_difference_in_changes_between_members_as_percent_of_their_mean_size": 8.3}, "CCSD(T) against ωB97M-V": {"on_each_member's_sign": {"agree": 4, "disagree": 0}, "on_each_pair's_order": {"agree": 6, "disagree": 0}, "mean_difference": 0.01, "mean_absolute_difference_as_percent_of_the_mean_size": 1.5, "mean_absolute_difference_in_changes_between_members_as_percent_of_their_mean_size": 7.5}}}, {"quantity": "the adiabatic electron affinity, in eV", "methods_and_checks": ["Single points in PySCF, in a triple-zeta basis with diffuse functions (quadruple zeta for CCSD(T)), on ωB97X-D3(BJ) structures, with a shared spin–orbit shift and, unless the value is vertical, zero-point energy. A member may never have been made. Each ion has the lowest form that any start reached. Other isomers weren't searched for, and may lie lower. The check that follows covers only the members that are marked as within it. On 36 measured adiabatic electron affinities of transition metals' compounds (mostly oxides and carbonyls, with only two halides), ωB97M-V is off by a mean of 0.20 eV (9.8%), which passes the limit of 12% that was set beforehand, as do its trends."], "members": [{"member": "Ti(OH)", "note": "The doublet of Ti(OH) lies too close to its quartet to be sure of its spin.", "ωB97M-V": 0.8, "PBE0-D3(BJ)": 0.64, "r²SCAN-D4": 0.58, "B2GP-PLYP-D3(BJ)": 0.74, "CCSD(T)": 0.92}, {"member": "TiCl(OH)", "note": "In the reference determinant of B2GP-PLYP-D3(BJ), TiCl(OH)⁻ is a mixture of spins (⟨S²⟩ is 1.08, against 0.75 for a pure doublet), which makes B2GP-PLYP-D3(BJ) less sure.", "ωB97M-V": 0.92, "PBE0-D3(BJ)": 0.67, "r²SCAN-D4": 0.69, "B2GP-PLYP-D3(BJ)": 0.7, "CCSD(T)": 0.9}, {"member": "TiCl2(OH)", "note": "TiCl2(OH)⁻ keeps 1 imaginary mode, of up to 96i cm⁻¹, which pushing the atoms that way didn't remove.", "ωB97M-V": 1.45, "PBE0-D3(BJ)": 1.36, "r²SCAN-D4": 1.2, "B2GP-PLYP-D3(BJ)": 1.32, "CCSD(T)": 1.28}, {"member": "TiCl3(OH)", "note": "CCSD(T) is unsure, since its triples move it by 0.60 eV for this value.", "ωB97M-V": 2.57, "PBE0-D3(BJ)": 2.32, "r²SCAN-D4": 1.95, "B2GP-PLYP-D3(BJ)": 2.2, "CCSD(T)": 2.26}], "agreement": {"margin": 0.05, "all methods": {"on_each_member's_sign": {"agree": 4, "disagree": 0}, "on_each_pair's_order": {"agree": 5, "disagree": 0, "too_close_to_tell": 1}}, "PBE0-D3(BJ) against ωB97M-V": {"on_each_member's_sign": {"agree": 4, "disagree": 0}, "on_each_pair's_order": {"agree": 5, "disagree": 0, "too_close_to_tell": 1}, "mean_difference": -0.187, "mean_absolute_difference_as_percent_of_the_mean_size": 13.1, "mean_absolute_difference_in_changes_between_members_as_percent_of_their_mean_size": 9.8}, "r²SCAN-D4 against ωB97M-V": {"on_each_member's_sign": {"agree": 4, "disagree": 0}, "on_each_pair's_order": {"agree": 6, "disagree": 0}, "mean_difference": -0.33, "mean_absolute_difference_as_percent_of_the_mean_size": 23.0, "mean_absolute_difference_in_changes_between_members_as_percent_of_their_mean_size": 20.9}, "B2GP-PLYP-D3(BJ) against ωB97M-V": {"on_each_member's_sign": {"agree": 4, "disagree": 0}, "on_each_pair's_order": {"agree": 5, "disagree": 0, "too_close_to_tell": 1}, "mean_difference": -0.195, "mean_absolute_difference_as_percent_of_the_mean_size": 13.6, "mean_absolute_difference_in_changes_between_members_as_percent_of_their_mean_size": 17.5}, "CCSD(T) against ωB97M-V": {"on_each_member's_sign": {"agree": 4, "disagree": 0}, "on_each_pair's_order": {"agree": 5, "disagree": 0, "too_close_to_tell": 1}, "mean_difference": -0.095, "mean_absolute_difference_as_percent_of_the_mean_size": 10.8, "mean_absolute_difference_in_changes_between_members_as_percent_of_their_mean_size": 24.7}}}, {"quantity": "the peak of the total cross section for ionisation by electrons, in Å²", "methods_and_checks": ["The binary-encounter-Bethe (BEB) model, on PySCF's Hartree–Fock orbitals with its threshold moved to DFT's ionisation energy, or on G₀W₀'s levels from ωB97X-D3(BJ). Both have core potentials beyond Ne. On 1 measured peak cross section of a transition metal's compound, BEB on Hartree–Fock's levels is off by 0.30 Å² (2.0%), but that is too few to judge."], "members": [{"member": "Ti(OH)", "note": "The doublet of Ti(OH) lies too close to its quartet to be sure of its spin.", "BEB on Hartree–Fock's levels": 6.28, "BEB on G₀W₀'s levels": 7.4}, {"member": "TiCl(OH)", "BEB on Hartree–Fock's levels": 8.63, "BEB on G₀W₀'s levels": 9.81}, {"member": "TiCl2(OH)", "BEB on Hartree–Fock's levels": 11.0, "BEB on G₀W₀'s levels": 12.5}, {"member": "TiCl3(OH)", "BEB on Hartree–Fock's levels": 13.3, "BEB on G₀W₀'s levels": 15.4}], "agreement": {"BEB on G₀W₀'s levels against BEB on Hartree–Fock's levels": {"on_each_member's_sign": {"agree": 4, "disagree": 0}, "on_each_pair's_order": {"agree": 6, "disagree": 0}, "mean_difference": 1.47, "mean_absolute_difference_as_percent_of_the_mean_size": 15.0, "mean_absolute_difference_in_changes_between_members_as_percent_of_their_mean_size": 13.9}}}, {"quantity": "the mean static electronic polarisability, in Å³", "methods_and_checks": ["ωB97M-V without its VV10 term, in PySCF, with all electrons in x2c-TZVPPall and diffuse functions. The polarisability is the electronic part alone, from the dipole in small static fields. The check that follows covers only the members that are marked as within it. On 16 measured polarisabilities (of hydrides, halides, three metallocenes and OsO4), ωB97M-V is off by a mean of 0.31 Å³ (3.6%), which passes the limit of 6% that was set beforehand, as do its trends."], "members": [{"member": "Ti(OH)", "note": "The doublet of Ti(OH) lies too close to its quartet to be sure of its spin.", "ωB97M-V": 14.9}, {"member": "TiCl(OH)", "ωB97M-V": 8.94}, {"member": "TiCl2(OH)", "ωB97M-V": 9.96}, {"member": "TiCl3(OH)", "ωB97M-V": 12.4}]}]}